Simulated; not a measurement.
{"formula": "Cd(C2H6OS)2(SCN)2", "space_group": "P-1", "property": "effective masses", "method": {"name": "r²SCAN+rVV10 without spin–orbit coupling or phonons, as the bare bands' conductivity masses, averaged over each edge's carriers at 300 K", "program": "The DFT code and BoltzTraP2 26.3.1"}, "notes": ["A carrier's mass is the harmonic mean over directions.", "The distance to the next band is the least at one k-point, among the states within 0.1 eV of the edge.", "Coordinates of k are in the reciprocal axes of the conventional cell.", "The remaining notes are on the crystal's structure and ground state.", "The gap in r²SCAN+rVV10 is typically 20 to 30% too narrow, by our tests."], "caution": "Some of these results are doubtful; see the notes after them.", "values": {"electron_mass_mₑ": 3.4, "electron_masses_by_direction_mₑ": {"at 18° from a": 1.6, "at 13° from b": 8.2, "at 5° from the normal to the ab plane": 8.5}, "electron_density_of_states_mass_mₑ": 5.5, "effective_density_of_conduction_states_at_300_K_per_cm3": 3.2e+20, "conduction_bottom_at": "near k = (−0.01, 0.08, 0.32)", "distance_to_the_next_conduction_band_eV": 0.17, "hole_mass_mₑ": 4.4, "hole_masses_by_direction_mₑ": {"at 12° from the normal to the ab plane": 2.6, "at 19° from [110]": 5.2, "at 3° from [1−10]": 10}, "hole_density_of_states_mass_mₑ": 5.9, "effective_density_of_valence_states_at_300_K_per_cm3": 3.6e+20, "valence_top_at": "zone-boundary point k = (0, 0, 0.5)", "distance_to_the_next_valence_band_eV": 0.02}, "structure": {"cell": {"a": 5.837, "b": 7.786, "c": 8.081, "alpha": 112.37, "beta": 103.79, "gamma": 95.83}, "sites": [["N", "2i", 0.2532, 0.8104, 0.897], ["H", "2i", 0.0358, 0.7978, 0.5293], ["H", "2i", 0.1573, 0.435, 0.5891], ["H", "2i", 0.1198, 0.6043, 0.3608], ["H", "2i", 0.3203, 0.0752, 0.5406], ["H", "2i", 0.5257, 0.3003, 0.6869], ["H", "2i", 0.51, 0.1205, 0.772], ["Cd", "1a", 0, 0, 0], ["C", "2i", 0.0281, 0.332, 0.6006], ["C", "2i", 0.4078, 0.1806, 0.6843], ["C", "2i", 0.4116, 0.7742, 0.8327], ["O", "2i", -0.0069, 0.8984, 0.2345], ["S", "2i", 0.181, 0.2736, 0.7857], ["S", "2i", 0.3739, 0.284, 0.2615]], "relaxed_in": "r²SCAN+rVV10", "starting_structure": "a measured one from the Crystallography Open Database"}, "ground_state": {"method": "r²SCAN+rVV10", "program": "dft", "energy_above_hull_meV_per_atom": 238, "magnetic_order": "none"}, "notes_on_the_results": {"notes": ["The conduction band comes within 0.02 eV of its bottom at the zone-boundary point k = (0, 0, 0.5) too.", "The remaining notes are on the crystal's structure and ground state.", "Its volume ends 6% smaller than in the measured structure from which it began. The calculation leaves out thermal and zero-point expansion."], "on_the_method": {"known_error": "We have no test on bands as narrow as its electrons' and holes', whose masses depend strongly on the functional, and whose real carriers often hop as small polarons."}}, "run_times": {"this_property": ["r²SCAN+rVV10 single point with band energies, 6 runs (27 atoms, 36 k-points): from 6 s (bands at 1 k-point) to 17 s (bands at 320 k-points) on 16 vCPUs (AMD EPYC), summing to 81 s.", "BoltzTraP2, band interpolation and Boltzmann transport (27 atoms, 6 bands, 620 irreducible k-points): 7 s on 4 vCPUs (Intel Xeon).", "Together these used 22 vCPU-minutes."]}}